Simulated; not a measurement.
{"formula": "CuCrTiS4", "space_group": "P2", "property": "electric field gradients and quadrupole couplings", "method": {"name": "r²SCAN", "program": "dft", "known_error": "In our tests on 74 crystals, none a known magnet or with a U, 83 quadrupole couplings lay typically 10% from the measured ones, but small ones can be far off, and in four salts with nearly degenerate d orbitals Fe's Mössbauer splittings were mostly 1.6 to 3 times too large."}, "notes": ["The gradients are for atoms at rest. Vzz is the tensor's principal value of largest size. A coupling is the size of eQVzz/h, for the isotope's tabulated quadrupole moment Q (Stone, IAEA, INDC(NDS)-0833, 2021). A site's number counts its element's sites in the structure's order.", "The gradients are those of the magnetic state, whose order, uneven filling of the orbitals or slight distortion can give a site a gradient or an asymmetry that the structure's symmetry forbids. Where it makes a site's atoms differ, the largest is given. An NQR line leaves out the hyperfine field of that order, which would split it.", "The remaining notes are on the crystal's structure and ground state.", "r²SCAN can choose the wrong magnetic order, or give one to a crystal that really has none."], "caution": "Some of these results are doubtful; see the notes after them.", "values": {"sites": {"Cu1": {"Vzz_1e21_V_per_m2": 1.66, "asymmetry": 0.85, "Vzz_axis": "along b", "isotope": "63Cu", "quadrupole_coupling_size_MHz": 8.83, "highest_NQR_line_MHz": 4.92}, "Cu2": {"Vzz_1e21_V_per_m2": -2.74, "asymmetry": 0.74, "Vzz_axis": "at 83° to its shortest bond (to S)", "isotope": "63Cu", "quadrupole_coupling_size_MHz": 14.6, "highest_NQR_line_MHz": 7.93}, "Cr1": {"Vzz_1e21_V_per_m2": 1.19, "asymmetry": 0.89, "isotope": "53Cr", "quadrupole_coupling_size_MHz": 4.33, "highest_NQR_line_MHz": 2.43}, "Cr2": {"Vzz_1e21_V_per_m2": -0.98, "asymmetry": 0.02, "isotope": "53Cr", "quadrupole_coupling_size_MHz": 3.55, "highest_NQR_line_MHz": 1.78}, "Ti1": {"Vzz_1e21_V_per_m2": -1.41, "asymmetry": 0.09, "isotope": "49Ti", "quadrupole_coupling_size_MHz": 8.45, "highest_NQR_line_MHz": 1.81}, "Ti2": {"Vzz_1e21_V_per_m2": 1.15, "asymmetry": 0.65, "isotope": "49Ti", "quadrupole_coupling_size_MHz": 6.86, "highest_NQR_line_MHz": 1.4}, "S1": {"Vzz_1e21_V_per_m2": -3.0, "asymmetry": 1.0, "isotope": "33S", "quadrupole_coupling_size_MHz": 5.04, "highest_NQR_line_MHz": 2.91}, "S2": {"Vzz_1e21_V_per_m2": -5.11, "asymmetry": 0.36, "isotope": "33S", "quadrupole_coupling_size_MHz": 8.58, "highest_NQR_line_MHz": 4.38}, "S3": {"Vzz_1e21_V_per_m2": 3.6, "asymmetry": 0.91, "isotope": "33S", "quadrupole_coupling_size_MHz": 6.03, "highest_NQR_line_MHz": 3.41}, "S4": {"Vzz_1e21_V_per_m2": 4.08, "asymmetry": 0.71, "isotope": "33S", "quadrupole_coupling_size_MHz": 6.85, "highest_NQR_line_MHz": 3.7}}}, "structure": {"cell": {"a": 5.88, "b": 6.97, "c": 5.931, "beta": 95.29}, "sites": [["Cu", "1a", 0, 0, 0], ["Cu", "1a", 0, 0.4775, 0], ["Cr", "1c", 0.5, 1.0545, 0], ["Cr", "1d", 0.5, 0.3154, 0.5], ["Ti", "1c", 0.5, 0.5508, 0], ["Ti", "1d", 0.5, 0.8214, 0.5], ["S", "2e", 0.2598, 0.8091, 0.8153], ["S", "2e", 0.2653, 0.3039, 0.812], ["S", "2e", 0.2643, 0.5599, 0.3147], ["S", "2e", 0.2674, 0.0622, 0.3117]], "relaxed_in": "r²SCAN", "starting_structure": "a calculated one from the Materials Project"}, "ground_state": {"method": "r²SCAN", "program": "dft", "energy_above_hull_meV_per_atom": 88, "magnetic_order": "antiferromagnetic"}, "notes_on_the_results": {"notes": ["By Löwdin's projections, Cu1's d orbitals hold 9.73 electrons, and dxy + dx²−y² − (dxz + dyz)/2 − dz² is −0.06, with z along the axis of Vzz; Cu2's d orbitals hold 9.74 electrons, and dxy + dx²−y² − (dxz + dyz)/2 − dz² is 0.00, with z along the axis of Vzz. These counts move charge from anions to cations, so they compare only between sites with like neighbours, and to about 0.03 electron. A positive imbalance makes Vzz more positive, but uneven p orbitals, which aren't counted, often outweigh it.", "Where the asymmetry is near 1, Vzz's sign and axis say little.", "The remaining notes are on the crystal's structure and ground state.", "The crystal's relaxation moved far from the starting structure.", "The crystal lies 88 meV per atom above another structure of this formula, one from the Materials Project in space group Imma.", "Without a U, the gap in r²SCAN of a compound with moments on an open d shell can be several times too narrow."]}, "run_times": {"this_property": ["r²SCAN single point with electric field gradients (28 atoms, 80 k-points, spin-polarised): 70 s on 16 vCPUs (Intel Xeon).", "r²SCAN single point (28 atoms, 80 k-points, spin-polarised): 1.9 min on 16 vCPUs (Intel Xeon).", "Together these used 50 vCPU-minutes."]}}